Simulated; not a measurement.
{"title": "Ge dissolved in ZrN", "series": ["Ge in conducting nitrides, between the sites", "Ge in conducting nitrides, on a metal's site", "Ge in conducting nitrides, on a non-metal's site", "Guests in ZrN, between the sites", "Guests in ZrN, on the N site", "Guests in ZrN, on the Zr site"], "method": "Plane-wave PAW DFT in our DFT code, in a neutral periodic cell of the ideal crystal, of fixed size, at 0 K, with no zero-point energy or spin–orbit coupling. The learned potential PET-OMat-S 1.0 proposed starting structures, and gives none of the values. r²SCAN relaxed them with quicker settings: a 2×2×2 k-mesh, a smearing of 0.2 eV, coarser grids, larger cores for a host's late metals, and plane waves that fade out around 390 eV. r²SCAN's energies are single points at those structures, on a 6×6×6 mesh (interpolated from a coarser one) with that cutoff at 510 eV and a search for lower electronic and magnetic states, and are extrapolated from a smearing of 0.1 eV to none. PBEsol, RPBE and optB86b-vdW gave single points on the coarse mesh, with spin only where r²SCAN has moments and with those structures stretched to each one's own lattice, and take r²SCAN's correction for the mesh.", "definitions": "A solution energy is that of putting one guest atom in the crystal, and is positive where that costs energy. The guest comes from diamond-cubic Ge. A removed host atom goes to a reservoir at either of two limits. Each is where the host meets that pure element (hexagonal close-packed Zr; N₂ gas) or, if that comes first, where the other element's vacancies cost nothing. Each method has its own limits, which are named as in r²SCAN. These are outer bounds, which ignore antisites, the host's other compounds and any that the guest would form. A relaxation volume is by how much the defect would swell a free crystal, from the cell's pressure. The strain energy is roughly what that swelling would take off the solution energy, and hasn't been taken off. A route's highest saddle includes the making of any vacancy, and so is its activation energy in equilibrium, along its easiest direction. Routes and sites that aren't listed aren't compared, and may be lower.", "known_errors": "These solution energies haven't been checked against measurements. Interstitials' barriers in compounds haven't been checked against measurements. In compounds, activation energies were on average 51% off the measured ones, and 9 of 10 were too high. That misses our mark for the values. In tests, a final mesh 1.6 times as dense moved 9 solution energies by 0.03 eV on average (0.9% of their size, and 0.06 eV at most). Cells of twice the size moved 15 solution energies by 0.05 eV on average (1.4% of their size, and 0.19 eV at most). VASP in our DFT code's place moved 9 solution energies by 0.01 eV on average (0.3% of their size, and 0.03 eV at most).", "host": {"name": "ZrN", "structure": "rock salt", "space_group": "Fm-3m (225)", "r²SCAN lattice constants, Å": [4.586, 4.586, 4.586], "r²SCAN bulk modulus, GPa": 262, "supercell": "128 sites, at least 12.97 Å from their images", "formation energy, eV per atom": {"r²SCAN": -1.94, "PBEsol": -1.94, "RPBE": -1.54, "optB86b-vdW": -1.95}, "r²SCAN mean Bader charges, e": {"Zr": 1.98, "N": -1.98}, "r²SCAN chemical potentials, in eV from the pure elements'": {"Zr-rich (where N vacancies cost nothing)": {"Zr": -0.4, "N": -3.48}, "N-rich (where Zr vacancies cost nothing)": {"Zr": -2.62, "N": -1.26}}}, "sites": {"on the Zr site": {"solution energy, eV": {"against pure Zr": {"r²SCAN": 5.7, "PBEsol": 5.36, "RPBE": 5.03, "optB86b-vdW": 5.28}, "Zr-rich (where N vacancies cost nothing)": {"r²SCAN": 5.29, "PBEsol": 4.89, "RPBE": 4.57, "optB86b-vdW": 4.89}, "N-rich (where Zr vacancies cost nothing)": {"r²SCAN": 3.08, "PBEsol": 1.91, "RPBE": 2.6, "optB86b-vdW": 2.07}}, "agreement": "r²SCAN, PBEsol, RPBE and optB86b-vdW put its value against pure Zr from 5.03 to 5.70 eV, a spread of 12% of r²SCAN's value.", "in r²SCAN": {"guest's nearest atoms' distances, Å": {"N": [2.3, 2.3, 2.3, 2.33, 2.33, 2.33]}, "guest's Bader charge, e": 1.09, "guest's Bader volume, Å³": 11.9, "guest's moment, μB": 0.0, "relaxation volume, Å³": 1.5, "those distances in the perfect crystal, Å": {"N": [2.29, 2.29, 2.29, 2.29, 2.29, 2.29]}, "guest's distance from the site, Å": 0.01, "largest move of a host atom, Å": 0.05, "strain energy of the fixed cell, eV": 0.0, "atoms around the guest (x y z from it, Å)": "N 0.00 -2.30 -0.01; N 0.01 0.01 2.30; N -2.30 0.01 -0.01; N 2.33 0.01 0.00; N 0.00 0.01 -2.33; N 0.01 2.33 0.00; Zr 0.01 -2.28 2.28; Zr -2.28 0.01 2.28; Zr -2.29 -2.29 -0.01; Zr 2.30 -2.28 -0.01; Zr -2.28 2.30 -0.01; Zr 2.30 0.01 2.29; Zr -2.28 0.01 -2.30; Zr 0.01 -2.29 -2.30; Zr 0.01 2.30 2.28; Zr 2.30 0.01 -2.30; Zr 0.01 2.30 -2.30; Zr 2.30 2.30 -0.01"}}, "on the N site": {"solution energy, eV": {"against pure N": {"r²SCAN": 6.03, "PBEsol": 6.05, "RPBE": 5.34, "optB86b-vdW": 6.05}, "Zr-rich (where N vacancies cost nothing)": {"r²SCAN": 2.55, "PBEsol": 2.65, "RPBE": 2.71, "optB86b-vdW": 2.55}, "N-rich (where Zr vacancies cost nothing)": {"r²SCAN": 4.77, "PBEsol": 5.62, "RPBE": 4.68, "optB86b-vdW": 5.37}}, "agreement": "r²SCAN, PBEsol, RPBE and optB86b-vdW put its value against pure N from 5.34 to 6.05 eV, a spread of 12% of r²SCAN's value.", "in r²SCAN": {"guest's nearest atoms' distances, Å": {"Zr": [2.46, 2.46, 2.46, 2.46, 2.46, 2.46]}, "guest's Bader charge, e": -1.73, "guest's Bader volume, Å³": 19.5, "guest's moment, μB": 0.0, "relaxation volume, Å³": 15.7, "those distances in the perfect crystal, Å": {"Zr": [2.29, 2.29, 2.29, 2.29, 2.29, 2.29]}, "guest's distance from the site, Å": 0.0, "largest move of a host atom, Å": 0.17, "strain energy of the fixed cell, eV": 0.13, "atoms around the guest (x y z from it, Å)": "Zr 0.00 2.46 0.00; Zr 2.46 0.00 0.00; Zr -2.46 0.00 0.00; Zr 0.00 0.00 -2.46; Zr 0.00 -2.46 0.00; Zr 0.00 0.00 2.46; N 2.32 2.32 0.00; N -2.32 0.00 -2.32; N 0.00 2.32 2.32; N 2.32 0.00 2.32; N 0.00 -2.32 -2.32; N -2.32 -2.32 0.00; N -2.32 2.32 0.00; N 0.00 2.32 -2.32; N -2.32 0.00 2.32; N 2.32 0.00 -2.32; N 0.00 -2.32 2.32; N 2.32 -2.32 0.00"}}, "added, as an interstitial": {"solution energy, eV": {"r²SCAN": 8.1, "PBEsol": 8.19, "RPBE": 7.87, "optB86b-vdW": 8.12}, "agreement": "r²SCAN, PBEsol, RPBE and optB86b-vdW put it from 7.87 to 8.19 eV, a spread of 4% of r²SCAN's value.", "in r²SCAN": {"form": "The guest is on a site of N, 0.1 Å from its centre. An atom of N lies off the sites, 1.85 Å from the guest.", "guest's nearest atoms' distances, Å": {"N": [1.85]}, "guest's Bader charge, e": -0.92, "guest's Bader volume, Å³": 16.9, "guest's moment, μB": 0.0, "relaxation volume, Å³": 24.6, "atoms around the guest (x y z from it, Å)": "N 1.07 1.07 -1.06; Zr 0.06 0.06 2.45; Zr -2.45 0.07 -0.07; Zr 0.07 -2.45 -0.07; Zr 0.02 2.54 -0.01; Zr 2.54 0.02 -0.01; Zr 0.02 0.02 -2.54; N 0.06 -2.27 2.27; N -2.27 0.06 2.27; N -2.27 -2.27 -0.06; N 2.40 -2.27 -0.06; N -2.27 2.40 -0.06; N -2.27 0.06 -2.40; N 0.06 -2.27 -2.40; N 2.40 0.06 2.27; N 0.06 2.40 2.27", "strain energy of the fixed cell, eV": 0.32}}}, "compared": {"Zr-rich (where N vacancies cost nothing)": {"lowest of these sites": {"r²SCAN": "N site", "PBEsol": "N site", "RPBE": "N site", "optB86b-vdW": "N site"}, "each route's highest saddle over the guest on its lowest site, or in a pair with a vacancy where that lies lower, eV": {"as an interstitial": {"r²SCAN": 8.82, "PBEsol": 8.8, "RPBE": 8.16, "optB86b-vdW": 8.75}, "by N vacancies": {"r²SCAN": 3.39, "PBEsol": 3.46, "RPBE": 3.19, "optB86b-vdW": 3.42}}, "such a pair's depth under the lowest site, with its vacancy paid for and with no clusters, eV": {"on N sites": {"r²SCAN": 0.15, "PBEsol": 0.14, "RPBE": 0.13, "optB86b-vdW": 0.15}}, "lowest of these routes": {"r²SCAN": "by N vacancies", "PBEsol": "by N vacancies", "RPBE": "by N vacancies", "optB86b-vdW": "by N vacancies"}}, "N-rich (where Zr vacancies cost nothing)": {"lowest of these sites": {"r²SCAN": "Zr site", "PBEsol": "Zr site", "RPBE": "Zr site", "optB86b-vdW": "Zr site"}, "each route's highest saddle over the guest on its lowest site, eV": {"as an interstitial": {"r²SCAN": 8.15, "PBEsol": 9.4, "RPBE": 8.14, "optB86b-vdW": 9.08}, "by N vacancies": {"r²SCAN": 7.15, "PBEsol": 9.99, "RPBE": 7.11, "optB86b-vdW": 9.38}}, "lowest of these routes": {"r²SCAN": "by N vacancies", "PBEsol": "as an interstitial", "RPBE": "by N vacancies", "optB86b-vdW": "as an interstitial"}}}, "run_times": ["r²SCAN relaxation of the perfect supercell, in our DFT code (128 atoms): 57 s on 16 vCPUs (AMD EPYC).", "r²SCAN single points at the full cutoff, on the fine mesh with a search for lower electronic states, and on the coarse mesh, in our DFT code, 4 runs (128 to 129 atoms): 860 to 1,815 s each on 16 vCPUs (AMD EPYC, Intel Xeon).", "single points in PBEsol, RPBE, optB86b-vdW, in our DFT code, 4 runs (128 to 129 atoms): 121 to 600 s each on 8 vCPUs (AMD EPYC, AMD EPYC 9755, Intel Xeon).", "relaxations of a reference crystal or molecule in each functional, in our DFT code, 8 runs (2 to 8 atoms): 6 to 21 s each on 8 vCPUs (AMD EPYC).", "a search for single sites' forms with the learned potential PET-OMat-S 1.0, which only proposes structures, 2 runs (128 atoms): 85 to 107 s each on 4 vCPUs (AMD EPYC).", "r²SCAN relaxations of one site, in our DFT code, 2 runs (128 atoms): 93 to 224 s each on 8 vCPUs (AMD EPYC, Intel Xeon).", "a search for forms and paths with the learned potential PET-OMat-S 1.0, which only proposes structures (129 atoms): 2,949 s on 8 vCPUs (AMD EPYC).", "a stretch of the search for the lowest path, which is many r²SCAN relaxations and elastic bands, in our DFT code, 2 runs (129 atoms): 332 to 3,829 s each on 16 vCPUs (AMD EPYC, Intel Xeon).", "r²SCAN single points at the full cutoff, on the fine mesh with a search for lower electronic states, and on the coarse mesh, in our DFT code (129 atoms): 865 s on 32 vCPUs (Intel Xeon)."]}